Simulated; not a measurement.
{"material": "Al(111) on NaF(110) (rock salt structure)", "family": "metal films on oxides and halides", "design": {"metal": "Al(111)", "substrate": "NaF(110)"}, "interface": "Al(111) on NaF(110) (rock salt structure)", "metal_structure": "fcc", "model": "A clean film on a clean face, at 0 K. It is strained to a common cell with at least six of its atoms to a layer, and never to a smaller one or a multiple of that, even where the two lattices match, so it usually meets the face at many different sites. The work of adhesion is the work to part them, or twice the metal's surface energy if that is less. The contact angle follows from it by the Young–Dupré equation.", "method": "r²SCAN+rVV10 with PAW at 450 eV, in the DFT code. The learned potential PET-MAD searched for the face's reconstruction and the film's placing, and DFT relaxed the lowest that it found, with the ceramic's lower half held and the film's outer layers rigid. There is no dipole correction. Each material's crystal and surface energy, and an insulator's band edges, were calculated once beforehand, and aren't among this design's timed runs.", "check_against_measurements": {"summary": "The work of adhesion was compared with published wetting, mostly read at second hand (Harding 1970, Ogino 1973, Li 1992, Gladkikh 2015, and others). Nearly all is of liquid drops, whose works were divided by 0.78, the median ratio of the liquids' measured tensions to the calculated surface energies. On 46 pairs, changes were 0.73 J/m² off, against 0.84 for predicting none, but changes of substrate alone were no better than predicting none, and Fe, Co and Ni on silica came out about 1 J/m² too low. So the least change is supported only for a change of metal. A single contact angle, fitted to all pairs, does better, at 0.60. Pairs that reacted in the laboratory were left out, though some are allowed here, such as Ti on MgO. The angle was not scored, and the height and the barrier are unchecked. Three pairs that were found later, on Y₂O₃ and BaTiO₃, were missed by 0.4 to 0.6 J/m², and leave those figures nearly as they are. Only 16 of the listed crystals were compared, so the rest are unchecked, as are films of Sb, Bi and compounds.", "properties": {"work of adhesion": {"bar": "missed, with an error in a change of 0.73 J/m² where at most 0.45 was allowed, and 73% of signs right where 80% were needed", "least_change_taken_as_resolved": "0.8 J/m²"}}, "failed": {"a work of adhesion's change between two substrates": "an error in a change of 0.68 J/m², against a bar of 0.45 and 0.60 for predicting no change"}}, "known_limit": "The work to part is the strained film's, while the metal's surface energy is the unstrained one. The contact angle, the cap on the work of adhesion and any interface energy therefore mix the two, and may be biased where the strain changes the film's area by over 5%, as it does in this cell. The size of that bias wasn't calculated.", "work_of_adhesion_J_per_m2": 0.63, "work_to_part_J_per_m2": 0.63, "work_to_part_before_sides_relax_J_per_m2": 1.01, "work_to_part_by_PET_MAD_J_per_m2": 0.76, "given_back_as_sides_relax_J_per_m2": {"film": 0.23, "ceramic": 0.15}, "contact_angle_degrees": 113, "metal_surface_energy_J_per_m2": 1.03, "ceramic_surface_energy_mean_of_both_faces_J_per_m2": 0.83, "first_layer_above_highest_ceramic_atom_angstrom": 2.39, "first_layer_to_nearest_ceramic_atom": {"Al–F": {"least_angstrom": 1.91, "mean_angstrom": 3.09, "film_atoms": 14, "film_atoms_near_the_least": 5, "near_means_within_angstrom": 0.35}, "Al–Na": {"least_angstrom": 3.02, "mean_angstrom": 3.21, "film_atoms": 14, "film_atoms_near_the_least": 12, "near_means_within_angstrom": 0.35}}, "in_the_top_angstrom_of_a_cell_of_the_bare_face": "1 F and 1 Na", "area_angstrom2": 88.6, "film_principal_strains": [-0.018, -0.0645], "angle_as_laid_between_film_shortest_in_plane_bond_and_face_shortest_repeat_degrees": 0.0, "k_mesh": [6, 2, 1], "electron_barrier_with_HSE06_edges_eV": 1.78, "ceramic_HSE06_gap_on_its_mesh_eV": 8.73, "barrier_range_over_the_middle_atoms_eV": 0.46, "barrier_definition": "The bulk's HSE06 conduction edge, lined up on the electrostatic potential at the slab's middle atoms, less the slab's r²SCAN+rVV10 Fermi level. The range is the span of those atoms' line-ups. That span is between single sites of a thin, relaxed slab, and isn't the mean's error. In 173 test designs the innermost atoms alone moved the mean by at most about 0.25 eV.", "bulk_HSE06_and_r2SCAN_edges_seconds_on_16_CPUs": 4, "structure_relaxed_by_PET_MAD": {"cell_angstrom": [[0.0, 4.571, 0.0], [-19.392, 0.0, 0.0], [0.0, 0.0, 29.011]], "elements": ["F", "F", "F", "F", "F", "F", "Na", "Na", "Na", "Na", "Na", "Na", "F", "F", "F", "F", "F", "F", "Na", "Na", "Na", "Na", "Na", "Na", "F", "F", "F", "F", "F", "F", "Na", "Na", "Na", "Na", "Na", "Na", "F", "F", "F", "F", "F", "F", "Na", "Na", "Na", "Na", "Na", "Na", "F", "F", "F", "F", "F", "F", "Na", "Na", "Na", "Na", "Na", "Na", "F", "F", "F", "F", "F", "F", "Na", "Na", "Na", "Na", "Na", "Na", "Al", "Al", "Al", "Al", "Al", "Al", "Al", "Al", "Al", "Al", "Al", "Al", "Al", "Al", "Al", "Al", "Al", "Al", "Al", "Al", "Al", "Al", "Al", "Al", "Al", "Al", "Al", "Al", "Al", "Al", "Al", "Al", "Al", "Al", "Al", "Al", "Al", "Al", "Al", "Al", "Al", "Al", "Al", "Al", "Al", "Al", "Al", "Al", "Al", "Al", "Al", "Al", "Al", "Al", "Al", "Al"], "positions_angstrom": [[-16.16, 2.282, 5.5], [-12.928, 2.282, 5.5], [-9.696, 2.282, 5.5], [-6.464, 2.282, 5.5], [-3.232, 2.282, 5.5], [-0.0, 2.282, 5.5], [-16.159, 4.568, 5.534], [-12.927, 4.568, 5.534], [-9.695, 4.568, 5.534], [-6.463, 4.568, 5.534], [-3.231, 4.568, 5.534], [-19.391, 4.568, 5.534], [-14.543, 4.569, 7.065], [-11.311, 4.569, 7.065], [-8.079, 4.569, 7.065], [-4.847, 4.569, 7.065], [-1.615, 4.569, 7.065], [-17.775, 4.569, 7.065], [-14.544, 2.283, 7.053], [-11.312, 2.283, 7.053], [-8.08, 2.283, 7.053], [-4.848, 2.283, 7.053], [-1.616, 2.283, 7.053], [-17.776, 2.283, 7.053], [-16.16, 2.285, 8.72], [-12.928, 2.285, 8.72], [-9.696, 2.285, 8.72], [-6.464, 2.285, 8.72], [-3.232, 2.285, 8.72], [0.0, 2.285, 8.72], [-16.16, 0.0, 8.72], [-12.928, 0.0, 8.72], [-9.696, 0.0, 8.72], [-6.464, 0.0, 8.72], [-3.232, 0.0, 8.72], [0.0, 0.0, 8.72], [-14.579, 0.003, 10.415], [-11.348, 0.002, 10.43], [-8.077, 0.0, 10.329], [-4.814, 0.001, 10.433], [-1.585, 0.003, 10.414], [-17.778, 0.004, 10.404], [-14.557, 2.289, 10.288], [-11.322, 2.287, 10.296], [-8.079, 2.286, 10.307], [-4.841, 2.286, 10.3], [-1.607, 2.288, 10.286], [-17.778, 2.29, 10.28], [-16.191, 2.295, 12.021], [-12.989, 2.291, 12.045], [-9.782, 2.287, 12.03], [-6.389, 2.285, 12.034], [-3.178, 2.289, 12.046], [0.023, 2.294, 12.019], [-16.204, 0.01, 11.975], [-12.996, 0.006, 11.956], [-9.663, 0.001, 11.915], [-6.498, 0.0, 11.926], [-3.169, 0.005, 11.961], [0.031, 0.009, 11.974], [-14.829, 0.014, 13.799], [-11.843, 0.008, 13.881], [-8.089, -0.001, 13.394], [-4.348, 0.005, 13.868], [-1.362, 0.012, 13.791], [-17.789, 0.016, 13.776], [-14.598, 2.299, 13.569], [-11.356, 2.29, 13.586], [-8.087, 2.283, 13.571], [-4.813, 2.289, 13.585], [-1.571, 2.296, 13.567], [-17.781, 2.302, 13.568], [-9.482, 4.568, 16.487], [-8.098, 2.277, 16.637], [-12.131, 4.578, 15.74], [-10.874, 2.288, 16.591], [-14.951, 4.594, 15.726], [-13.583, 2.303, 16.471], [-17.793, 4.599, 15.72], [-16.381, 2.312, 16.428], [-20.635, 4.59, 15.721], [-19.212, 2.31, 16.426], [-23.454, 4.574, 15.73], [-22.01, 2.299, 16.465], [-26.105, 4.565, 16.483], [-24.717, 2.283, 16.586], [-9.496, 1.521, 18.881], [-8.097, 3.82, 18.878], [-12.278, 1.518, 18.808], [-10.89, 3.826, 18.849], [-15.033, 1.51, 18.735], [-13.652, 3.824, 18.807], [-17.794, 1.503, 18.713], [-16.412, 3.811, 18.804], [-20.555, 1.51, 18.734], [-19.172, 3.811, 18.802], [-23.31, 1.52, 18.808], [-21.933, 3.825, 18.801], [-26.091, 1.521, 18.88], [-24.696, 3.828, 18.847], [-9.486, 3.087, 21.208], [-8.101, 0.801, 21.208], [-12.256, 3.087, 21.208], [-10.871, 0.801, 21.208], [-15.027, 3.087, 21.208], [-13.642, 0.801, 21.208], [-17.797, 3.087, 21.208], [-16.412, 0.801, 21.208], [-20.567, 3.087, 21.208], [-19.182, 0.801, 21.208], [-23.337, 3.087, 21.208], [-21.952, 0.801, 21.208], [-26.108, 3.087, 21.208], [-24.722, 0.801, 21.208], [-9.486, 4.61, 23.511], [-8.101, 2.325, 23.511], [-12.256, 4.61, 23.511], [-10.871, 2.325, 23.511], [-15.027, 4.61, 23.511], [-13.642, 2.325, 23.511], [-17.797, 4.61, 23.511], [-16.412, 2.325, 23.511], [-20.567, 4.61, 23.511], [-19.182, 2.325, 23.511], [-23.337, 4.61, 23.511], [-21.952, 2.325, 23.511], [-26.108, 4.61, 23.511], [-24.722, 2.325, 23.511]]}, "structure_relaxed_by_DFT": {"cell_angstrom": [[0.0, 4.571, 0.0], [-19.392, 0.0, 0.0], [0.0, 0.0, 29.011]], "elements": ["F", "F", "F", "F", "F", "F", "Na", "Na", "Na", "Na", "Na", "Na", "F", "F", "F", "F", "F", "F", "Na", "Na", "Na", "Na", "Na", "Na", "F", "F", "F", "F", "F", "F", "Na", "Na", "Na", "Na", "Na", "Na", "F", "F", "F", "F", "F", "F", "Na", "Na", "Na", "Na", "Na", "Na", "F", "F", "F", "F", "F", "F", "Na", "Na", "Na", "Na", "Na", "Na", "F", "F", "F", "F", "F", "F", "Na", "Na", "Na", "Na", "Na", "Na", "Al", "Al", "Al", "Al", "Al", "Al", "Al", "Al", "Al", "Al", "Al", "Al", "Al", "Al", "Al", "Al", "Al", "Al", "Al", "Al", "Al", "Al", "Al", "Al", "Al", "Al", "Al", "Al", "Al", "Al", "Al", "Al", "Al", "Al", "Al", "Al", "Al", "Al", "Al", "Al", "Al", "Al", "Al", "Al", "Al", "Al", "Al", "Al", "Al", "Al", "Al", "Al", "Al", "Al", "Al", "Al"], "positions_angstrom": [[-16.16, 2.282, 5.5], [-12.928, 2.282, 5.5], [-9.696, 2.282, 5.5], [-6.464, 2.282, 5.5], [-3.232, 2.282, 5.5], [-0.0, 2.282, 5.5], [-16.159, 4.568, 5.534], [-12.927, 4.568, 5.534], [-9.695, 4.568, 5.534], [-6.463, 4.568, 5.534], [-3.231, 4.568, 5.534], [-19.391, 4.568, 5.534], [-14.543, 4.569, 7.065], [-11.311, 4.569, 7.065], [-8.079, 4.569, 7.065], [-4.847, 4.569, 7.065], [-1.615, 4.569, 7.065], [-17.775, 4.569, 7.065], [-14.544, 2.283, 7.053], [-11.312, 2.283, 7.053], [-8.08, 2.283, 7.053], [-4.848, 2.283, 7.053], [-1.616, 2.283, 7.053], [-17.776, 2.283, 7.053], [-16.16, 2.285, 8.72], [-12.928, 2.285, 8.72], [-9.696, 2.285, 8.72], [-6.464, 2.285, 8.72], [-3.232, 2.285, 8.72], [0.0, 2.285, 8.72], [-16.16, 0.0, 8.72], [-12.928, 0.0, 8.72], [-9.696, 0.0, 8.72], [-6.464, 0.0, 8.72], [-3.232, 0.0, 8.72], [0.0, 0.0, 8.72], [-14.582, -0.002, 10.366], [-11.367, -0.002, 10.394], [-8.075, -0.001, 10.318], [-4.793, -0.002, 10.397], [-1.577, -0.002, 10.364], [-17.776, -0.002, 10.352], [-14.56, 2.284, 10.314], [-11.332, 2.284, 10.334], [-8.078, 2.284, 10.373], [-4.83, 2.284, 10.335], [-1.602, 2.284, 10.314], [-17.777, 2.284, 10.303], [-16.186, 2.282, 11.937], [-12.989, 2.282, 11.969], [-9.782, 2.282, 11.975], [-6.377, 2.282, 11.982], [-3.166, 2.282, 11.968], [0.028, 2.282, 11.937], [-16.215, -0.004, 11.986], [-13.039, -0.003, 11.996], [-9.712, -0.003, 11.962], [-6.443, -0.004, 11.985], [-3.122, -0.004, 11.998], [0.048, -0.004, 11.986], [-14.752, -0.006, 13.672], [-11.741, -0.005, 13.784], [-8.09, -0.005, 13.321], [-4.444, -0.006, 13.773], [-1.422, -0.006, 13.668], [-17.782, -0.006, 13.656], [-14.602, 2.28, 13.546], [-11.353, 2.281, 13.574], [-8.081, 2.28, 13.601], [-4.8, 2.28, 13.572], [-1.556, 2.28, 13.544], [-17.775, 2.281, 13.541], [-9.47, 4.567, 16.462], [-8.096, 2.275, 16.623], [-12.096, 4.57, 15.665], [-10.852, 2.278, 16.551], [-14.919, 4.573, 15.651], [-13.552, 2.282, 16.406], [-17.788, 4.574, 15.652], [-16.363, 2.284, 16.352], [-20.658, 4.572, 15.651], [-19.215, 2.284, 16.35], [-23.484, 4.569, 15.661], [-22.029, 2.281, 16.4], [-26.115, 4.567, 16.451], [-24.731, 2.278, 16.545], [-9.5, 1.539, 18.888], [-8.098, 3.831, 18.897], [-12.281, 1.539, 18.806], [-10.899, 3.841, 18.844], [-15.035, 1.532, 18.72], [-13.659, 3.841, 18.776], [-17.794, 1.525, 18.696], [-16.416, 3.83, 18.765], [-20.552, 1.532, 18.718], [-19.173, 3.83, 18.765], [-23.307, 1.539, 18.803], [-21.93, 3.84, 18.774], [-26.088, 1.538, 18.886], [-24.69, 3.841, 18.84], [-9.485, 3.088, 21.197], [-8.1, 0.802, 21.197], [-12.256, 3.088, 21.197], [-10.87, 0.802, 21.197], [-15.026, 3.088, 21.197], [-13.641, 0.802, 21.197], [-17.796, 3.088, 21.197], [-16.411, 0.802, 21.197], [-20.566, 3.088, 21.197], [-19.181, 0.802, 21.197], [-23.336, 3.088, 21.197], [-21.951, 0.802, 21.197], [-26.107, 3.088, 21.197], [-24.722, 0.802, 21.197], [-9.485, 4.611, 23.5], [-8.1, 2.326, 23.5], [-12.255, 4.611, 23.5], [-10.87, 2.326, 23.5], [-15.026, 4.611, 23.5], [-13.641, 2.326, 23.5], [-17.796, 4.611, 23.5], [-16.411, 2.326, 23.5], [-20.566, 4.611, 23.5], [-19.181, 2.326, 23.5], [-23.336, 4.611, 23.5], [-21.951, 2.326, 23.5], [-26.107, 4.611, 23.5], [-24.722, 2.326, 23.5]]}, "notes_on_the_results": {"warnings": ["The ceramic's top, from which the height is taken, is at its highest F, and 0.27 Å above the bare face's. Of the atoms in its outer 1 Å, 5 of 6 F have risen by 0.14 to 0.27 Å, 1 of 6 Na has risen by 0.12 Å and 1 of 6 F has sunk by 0.19 Å. The rest have kept their heights within 0.1 Å."]}, "run_times": ["search of a film's placings with PET-MAD (128 atoms): 105 s on 16 vCPUs (AMD EPYC).", "r²SCAN+rVV10 relaxation of a slab, 5 runs (56 to 128 atoms): 33 to 493 s each on 16 vCPUs (AMD EPYC, Intel Xeon).", "r²SCAN+rVV10 levels of a slab (128 atoms): 52 s on 16 vCPUs (AMD EPYC)."]}